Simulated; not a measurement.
{"property": "adsorption energy beyond DFT", "adsorbate": "ZrCl4", "adsorbate_name": "zirconium tetrachloride", "adsorbate_formula": "Cl4Zr", "surface": "bare Ru(0001)", "series": ["Adsorption of compounds of Zr on bare Ru(0001), changing the ligands", "Adsorption of the compounds MCl4 on bare Ru(0001), changing the central atom M", "Adsorption of ZrCl4 on the close-packed faces of bare metals, changing the metal", "Adsorption of ZrCl4 on the metals, nitrides and oxides that meet in selective deposition, changing the surface", "Adsorption of ZrCl4 on Ru(0001), changing how the surface is ended"], "definition": "The energy of the slab with one adsorbate, less those of the relaxed clean slab and the free adsorbate, so that a negative one means binding. It has no zero-point, thermal or spin–orbit term.", "slab": "The slab was cut from the bulk crystal, with 4 atomic layers. The lowest 2 are held at the bulk's places. Its cell has 64 Ru, and one adsorbate on one side, which is 0.99 per nm².", "structures": "A value beyond DFT is from single points on r²SCAN+rVV10's lattice and structures, and not at its own minimum. The structure with the adsorbate is the lowest found in which it stays whole, from poses that learned potentials proposed. Its Zr is bonded to 1 Ru of the surface; 2 of its Cl are each bonded to 1 Ru of the surface; 2 of its Cl are each bonded to 2 Ru of the surface.", "methods": {"RPA": "Exact exchange and the RPA's correlation on PBEsol's orbitals, with PAW, cutoffs of 570 eV for the orbitals and 200 eV for the response, and the DFT code's own corrections for that cutoff and for the mesh. It takes the whole slab, without spin, in a cell 22 Å high, with a shifted 2×2 mesh, and the free adsorbate in a box. The slab has Fermi–Dirac smearing of 0.1 eV.", "the functionals": "Plane-wave PAW DFT, with a dipole correction and Gaussian smearing of 0.2 eV, extrapolated to none. r²SCAN+rVV10 relaxed the slabs at a cutoff of 570 eV with a shifted 2×2 mesh, and their energies are single points with a shifted 3×3 mesh. rev-vdW-DF2 and vdW-DF2 each relaxed the lowest structure and its references again, with no search of its own (so a looser form may be lower in it) and with the slab scaled to its own lattice, at 510 eV (570 for vdW-DF2). The free adsorbate is in a box, at Γ with 0.01 eV of smearing. The DFT code's cutoffs are the middle of a smooth edge, and its single points have its search for lower electronic states. The slab's runs have no spin."}, "known_errors": {"beyond DFT": "This sort of face and adsorbate is unchecked against measurements. Against 16 measured energies of NH₃ and small organic molecules on Cu, Ag, Au and Pt, RPA erred by 0.12 eV (18%) on average, and missed our marks for changes between like cases; r²SCAN+rVV10 erred by 0.22 eV (31%) in the same cases. In tests of convergence alone, a finer mesh or a higher response cutoff moved the RPA by 0.01 eV (1%) on average.", "the functionals": "Against 16 measured energies of NH₃ and small organic molecules on Cu, Ag, Au and Pt, r²SCAN+rVV10 failed our check. It missed them by 0.22 eV on average (31% of their mean), always binding too strongly, and changes between like cases by 0.22 eV (42%). The other methods' errors in the energies were 11% in rev-vdW-DF2, 34% in vdW-DF2 and 55% in RPBE (4 cases). None of those adsorbates had Cl or Zr. Against the RPA on its own structures, on Cu, Ru, Mo and TiN, r²SCAN+rVV10 bound molecules more strongly by 0.42 eV on average (44%, in 38 cases), and atoms and radicals by 0.45 eV (12%, in 17). rev-vdW-DF2 did so by 21% and 13%. In 70 random cases, two searches that were at least as thorough as this one differed by over 0.05 eV in five (by up to 1.2 eV, or about 50%), and in a sixth only one of them found a minimum with the molecule whole. So a lower structure is missed in a few per cent or more. In 25 cases, 1.3 to 2 times the area moved the energy by 0.02 eV on average (1%), and 0.19 at most. On ten metallic faces two more held layers moved CO's and O's energies by 0.06 eV on average (2%), and by 0.13 at most."}, "adsorption_energy_eV": {"RPA": -2.69, "r²SCAN+rVV10": -3.24, "rev-vdW-DF2": -2.75, "vdW-DF2": -1.5}, "agreement": "All the methods agree on the sign.", "structure": {"about": "In Å, from the slab's nearest atom, with z along the outward normal.", "cell_ang": [[10.788, 0.0, 0.0], [-5.394, 9.343, 0.0], [0.0, 0.0, 27.0]], "adsorbate": ["Zr -0.01 -0.08 2.36", "Cl -0.01 2.49 2.39", "Cl -2.51 -0.04 2.71", "Cl -0.01 -2.66 2.37", "Cl 2.48 -0.05 2.71"], "nearest_atoms_of_the_slab": ["Ru 0.00 0.00 0.00", "Ru -2.71 -0.01 0.19", "Ru 2.71 -0.01 0.18", "Ru -1.33 2.36 0.14", "Ru 1.33 2.36 0.14", "Ru -1.35 -2.37 0.13", "Ru 1.34 -2.37 0.13", "Ru 0.00 -4.72 0.11", "Ru 0.00 4.70 0.10", "Ru -4.07 -2.36 0.11", "Ru 4.06 -2.35 0.11", "Ru -4.07 2.33 0.12", "Ru 4.07 2.33 0.12", "Ru -5.40 -0.01 0.11"]}, "run_times": ["the RPA on PBEsol's orbitals, in the DFT code, 2 runs (64 to 69 atoms): 150 to 159 s each on one H200.", "the RPA on PBEsol's orbitals, for the free adsorbate, in the DFT code (5 atoms): 24 s on one H200."]}